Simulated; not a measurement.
{"formula": "LaH3", "space_group": "Fm-3m", "property": "band gap under pressure", "method": {"name": "r²SCAN, from cells of slightly less and more volume with the shape and atoms relaxed, at 0 K", "program": "dft", "known_error": "In our tests of r²SCAN on nine mostly stiff crystals without moments, the gap's dE/d ln V was on average 1.0 eV from the measured one and its dE/dP 7 meV per GPa, though a soft crystal's error per GPa can be many times that."}, "caution": "The crystal's structure or ground state is in some doubt; see the notes after the results.", "values": {"gap_slope_with_pressure_meV_per_GPa": -21.3, "gap_slope_with_log_volume_eV": 1.73, "least_direct_gap_slope_with_log_volume_eV": 1.36, "hydrostatic_bulk_modulus_GPa": 81.2}, "measured": ["Measured: bulk modulus 90 GPa."], "structure": {"cell": {"a": 5.572}, "sites": [["La", "4a", 0, 0, 0], ["H", "4b", 0.5, 0.5, 0.5], ["H", "8c", 0.25, 0.25, 0.25]], "relaxed_in": "r²SCAN", "starting_structure": "a calculated one from the Materials Project"}, "ground_state": {"method": "r²SCAN", "program": "dft", "energy_above_hull_meV_per_atom": 0, "band_gap_eV": 0.15, "magnetic_order": "none"}, "notes_on_the_results": {"notes": ["With 1% less and more volume (steps of 0.01 in ln V), and the shape and atoms relaxed, the pressure changes by +0.83 and −0.80 GPa, which is a bulk modulus of 81.2 GPa.", "The r²SCAN gap changes by −17 meV when squeezed and by +17 meV when stretched, so dE/d ln V is 1.73 eV and dE/dP is −21.3 meV per GPa.", "The least direct gap changes by −14 meV when squeezed and by +13 meV when stretched, so its dE/d ln V is 1.36 eV and its dE/dP is −16.7 meV per GPa.", "The remaining notes are on the crystal's structure and ground state.", "In r²SCAN, a gap as narrow as this crystal's is often half the real one, or less."]}, "run_times": {"this_property": ["r²SCAN relaxation in a fixed cell, 3 runs (4 atoms, 1,024 k-points, 1 step): 5 s each on 4 vCPUs (AMD EPYC), summing to 15 s.", "r²SCAN single point with band energies, 2 runs (4 atoms, 8×8×8 k-mesh, bands at 108 k-points): 5 s each on 4 vCPUs (AMD EPYC).", "Together these used 1.7 vCPU-minutes."]}}